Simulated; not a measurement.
{"formula": "LaMnAsO", "space_group": "P4/nmm", "property": "band gap", "method": {"name": "HSE06, without phonons or spin–orbit coupling", "program": "dft", "known_error": "In our tests on 44 magnetic insulators of 3d metals, HSE06 missed the measured gap, mostly an edge of absorption, by 0.7 eV on average, and was usually too wide."}, "notes": ["The remaining notes are on the crystal's structure and ground state.", "r²SCAN can choose the wrong magnetic order, or give one to a crystal that really has none."], "structure": {"origin_choice": 2, "cell": {"a": 4.118, "c": 9.074}, "sites": [["La", "2c", 0.25, 0.25, 0.3675], ["Mn", "2a", 0.75, 0.25, 0], ["As", "2c", 0.25, 0.25, 0.835], ["O", "2b", 0.75, 0.25, 0.5]], "relaxed_in": "r²SCAN", "starting_structure": "a calculated one from the Open Quantum Materials Database"}, "values": {"band_gap_eV": 1.74, "gap_type": "indirect, but nearly direct", "valence_top_at": "Γ", "conduction_bottom_at": "M", "least_direct_gap_eV": 1.77, "least_direct_gap_at": "Γ"}, "measured": ["Measured: band gap 1.1 eV (ZrCuSiAs type, approximate value).", "Measured: band gap 1.0 eV (approximate).", "Measured: band gap 1.07 eV (tetragonal, ceramic, DC resistivity)."], "ground_state": {"method": "r²SCAN", "program": "dft", "energy_above_hull_meV_per_atom": 0, "band_gap_eV": 1.02, "magnetic_order": "antiferromagnetic"}, "run_times": {"this_property": ["HSE06 single point with band energies (8 atoms, 75 k-points, bands at 4 k-points, spin-polarised): 75 s on 16 vCPUs (AMD EPYC)."]}}